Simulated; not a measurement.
{"formula": "Sc4Bi2AsTe", "space_group": "P2/m", "property": "optical response and colour of a metal", "method": {"name": "r²SCAN+rVV10", "program": "dft", "known_error": "In our tests on 21 metals, its reflectance near 633 nm missed the measured one by 4 percentage points in the median, but by 19 to 28 in copper, TiN and AuAl₂, and in an earlier test by 38 in VN."}, "notes": ["The spectrum is that of independent particles, without local fields or spin–orbit coupling. The free electrons' damping isn't calculated, but taken as 0.1 eV. The transitions between bands are smeared by 0.1 eV, and their lifetimes, which would smooth peaks and dips, are left out.", "A reflectance is a flat surface's at normal incidence, and the colour is that of its mirror reflection in daylight. They and ε are means over polarisations. The film is free-standing and has that mean ε, and the sunlight is AM1.5G. The sphere is far smaller than the wavelength, and a value for a range is a mean over photon energy.", "The lowest plasmon is taken as the first energy at which ε₁ rises through zero with an ε₂ under 2, or under 5 if that zero is sharp. The strongest peak of energy loss can lie far higher. Over 8 eV ε₁ often grazes zero, so the plasmon can be many eV wide, and another zero could have counted. Its energy hasn't been tested against measurement."], "structure": {"cell": {"a": 7.121, "b": 4.095, "c": 7.15, "beta": 109.14}, "sites": [["Sc", "2m", 0.2297, 0, 0.7305], ["Sc", "2n", 0.2372, 0.5, 0.2602], ["Bi", "1a", 0, 0, 0], ["Bi", "1e", 0.5, 0.5, 0], ["As", "1f", 0, 0.5, 0.5], ["Te", "1g", 0.5, 0, 0.5]], "relaxed_in": "r²SCAN+rVV10", "starting_structure": "a calculated one from the Alexandria database"}, "values": {"unscreened_plasma_energy_of_free_electrons_eV": 3.33, "least_unscreened_plasma_energy_over_polarisations_eV": 3.23, "polarisation_of_plasmon_and_onset": "none, as they are those of the mean ε", "lowest_plasmon_eV": 16.17, "interband_onset_eV": null, "reflectance_percent": {"450 nm": 45, "550 nm": 41, "633 nm": 38, "650 nm": 38}, "permittivity_at_633_nm": {"ε1": 8.6, "ε2": 11}, "interband_ε2": {"0.5 eV": 6.5, "0.75 eV": 9.7, "1 eV": 11, "1.25 eV": 12, "1.5 eV": 12, "2 eV": 11, "3 eV": 14, "5 eV": 8.4}, "colour_CIELAB": {"L*": 70, "a*": -1, "b*": -5, "C*": 5}, "sunlight_absorbed_by_an_opaque_piece_percent": 58, "daylight_through_a_10_nm_film_percent": 33, "width_of_hyperbolic_range_eV": 0.0, "absorption_of_a_small_sphere_in_water_um2_per_um3": {"400 to 700 nm": 12, "700 to 1350 nm": 6.2}, "mean_interband_ε2_from_800_to_2500_nm": 11}, "ground_state": {"method": "r²SCAN+rVV10", "program": "dft", "energy_above_hull_meV_per_atom": 65, "magnetic_order": "none"}, "notes_on_the_results": {"notes": ["The free electrons' plasma energy is 3.33 eV (3.4 along b, 3.3 nearly perpendicular to the bc plane and 3.2 at 7° from c). The mean ε₁ first rises through zero at 0.72 eV, but with an ε₂ of 12 that is too damped to count as a plasmon. The lowest zero that is sharp, or has little loss, is the plasmon at 16.17 eV.", "Up to 8 eV, the mean ε₂ of the transitions between bands has a local peak of 15 at 2.7 eV. It is already over 1 at 0.3 eV, the lowest energy that is looked at, so no onset is given. A clear window, in which it stays under 1 just above the plasmon, is looked for only where the plasmon lies under 5 eV.", "At 633 nm, depending on the polarisation, the reflectance runs from 36 to 42%, a contrast of 7 points by the unrounded values.", "The absorption of a small sphere of it in water has no strong, clear peak between 0.5 and 5 eV, but rises to 58 μm² per μm³ by 5 eV. The sphere's plasmon needs ε₁ near −3.5 and a small ε₂.", "From 4.53 eV to 4.85 eV, ε₁ is negative for one polarisation and positive for another, and that is the widest of several such stretches. But to count as hyperbolic it has to be larger in size than ε₂ in both, and no such range is 0.05 eV wide. Within that stretch it comes nearest at 4.60 eV, where ε is −0.85 + 8.9i at 52° from c and 0.11 + 9.0i at 33° from a."]}, "run_times": {"this_property": ["r²SCAN+rVV10 single point with independent-particle optics (8 atoms, 324 k-points, 129 bands, k·p interpolation between the k-points): 37 s on 16 vCPUs (AMD EPYC)."]}}